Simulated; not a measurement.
{"formula": "Cs2NbV3F12", "space_group": "R-3m", "property": "magnetic ordering temperature, exchange couplings and magnons", "method": {"name": "r²SCAN+U (U = 1 eV on V) fit to collinear orders' energies, with a classical Monte Carlo", "program": "The DFT code and UppASD 6.0.2", "known_error": "On oxides and fluorides with a U it was mostly too low, and came within a quarter of the measured ordering temperature for 7 of 9 in our first test but only 1 of 11 in a second, where it gave 0.1 to 2 times the measured one, and it was far too high for a ferromagnetic iodide."}, "notes": ["These values belong to the calculated collinear order, which may well not be the real one, and another order would have others.", "The couplings are from the energies of collinear orders, with the relaxed crystal held. 14 runs were made, in cells of up to 36 atoms. The k-meshes have 64 to 125 points.", "The Curie–Weiss temperature is much rougher than an ordering temperature, and can have the wrong sign where couplings compete.", "With the same couplings, quantum spins S would have mean-field and Curie–Weiss temperatures (S + 1)/S times as large as these classical ones.", "With a U the couplings and magnons may still be too strong. Classical spins order too low, which can hide that in the temperature.", "The remaining notes are on the crystal's structure and ground state.", "r²SCAN+U can choose the wrong magnetic order, or give one to a crystal that really has none."], "caution": "Some of these results are doubtful; see the notes after them.", "structure": {"cell": {"a": 7.573, "c": 18.319}, "sites": [["Cs", "6c", 0, 0, 0.3891], ["Nb", "3a", 0, 0, 0], ["V", "9d", 0.5, 0, 0.5], ["F", "18h", 0.1329, 0.8671, 0.9429], ["F", "18h", 0.1321, 0.8679, 0.1859]], "relaxed_in": "r²SCAN+U (U = 1 eV on V)", "starting_structure": "a calculated one from the Alexandria database"}, "values": {"curie_temperature_K": null}, "ground_state": {"method": "r²SCAN+U", "program": "dft", "energy_above_hull_meV_per_atom": 37, "magnetic_order": "ferromagnetic"}, "notes_on_the_results": {"notes": ["Those differ slightly, which adds to the error of any difference between the runs, and can by itself fail a check.", "The fit is too poor for any of the figures below to be given as a value. Such a misfit comes from couplings of more than two spins, from orbitals that are filled differently in different orders, or from longer couplings than could be fitted.", "They are fitted to E = −Σ J e·e over pairs of unit vectors, so a positive J favours parallel spins. There are 7 couplings, out to 7.6 Å, which take in those of longer bonds. Of the couplings, 4 are too small to tell from none, and taken as none. The fit misses the energies by 26 meV per spin, where those energies span 250 meV per spin. The spins are V 3.4 μB, by the orders' net moments. In this method it is a metal, whose couplings can reach much further than these cells show, so the fit is rougher than an insulator's.", "The chief couplings in meV, each with the first atom's number of such neighbours: V–V +39.4 (4 at 6.49 Å), −29.6 (4 at 6.56 Å), +15.2 (4 at 7.51 Å).", "All of one atom's couplings add up to: V +99.5 meV.", "Cooled in UppASD, the model ends in a spiral with a period of about 14 Å, 34 meV per spin below this order. That gain is 40.7% of the cooled state's energy. In that state the V–V pairs at 6.56 Å that are parallel in this order have a mean cosine of −0.28, and the V–V pairs at 7.51 Å that are parallel in this order have a mean cosine of +0.25. The gain is under twice what the fit misses its own energies by, so it doesn't show which state is really lower.", "In a classical Monte Carlo (UppASD) the cooled state orders at 293 K, against 645 K in mean field. That state isn't the collinear order that was calculated. The Curie–Weiss temperature is +385 K.", "The remaining notes are on the crystal's structure and ground state.", "The Nb ions lie on a symmetry axis and, by a rough count from the net moment, may have their d level partly filled, and no run started from a Jahn–Teller distortion that alternates from ion to ion. So r²SCAN+U could have missed a gap that needs such a distortion, or an order of the orbitals or charges.", "The crystal has moments on Nb, which has no U, and in our tests on such compounds so narrow a gap in r²SCAN+U was typically a seventh of HSE06's."]}, "run_times": {"this_property": ["r²SCAN+U single point (36 atoms, 64 k-points, spin-polarised): 54 s on 16 vCPUs (Intel Xeon).", "r²SCAN+U single point, 13 runs (spin-polarised): from 16 s (36 atoms, 64 k-points) to 6.5 min (36 atoms, 72 k-points) on 16 vCPUs (Intel Xeon), summing to 21 min.", "UppASD, classical Heisenberg Monte Carlo temperature scan with the model's ground state (3 spins and 18 couplings per cell, supercells of some thousands of spins): 50 s on 16 vCPUs (AMD EPYC).", "Together these used 6.2 vCPU-hours."]}}